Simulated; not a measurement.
{"formula": "Sr2AgF6", "space_group": "Cmce", "property": "magnetic ordering temperature, exchange couplings and magnons", "method": {"name": "r²SCAN fit to collinear orders' energies, with a classical Monte Carlo", "program": "The DFT code and UppASD 6.0.2", "known_error": "Our tests had too few crystals with such spins to give its error."}, "notes": ["These values belong to the calculated collinear order, which may well not be the real one, and another order would have others.", "The couplings are from the energies of collinear orders, with the relaxed crystal held. 13 runs were made, in cells of up to 36 atoms. The k-meshes have 16 to 36 points.", "The model leaves out anisotropy, which can hold a collinear order against a small gain.", "The Curie–Weiss temperature is much rougher than an ordering temperature, and can have the wrong sign where couplings compete.", "A coupling's neighbours are the number of such pairs that an atom of its first site has, on average.", "With the same couplings, quantum spins S would have mean-field and Curie–Weiss temperatures (S + 1)/S times as large as these classical ones.", "The remaining notes are on the crystal's structure and ground state.", "r²SCAN can choose the wrong magnetic order, or give one to a crystal that really has none."], "caution": "The crystal's structure or ground state is in some doubt; see the notes after the results.", "structure": {"cell": {"a": 16.994, "b": 5.766, "c": 5.763}, "sites": [["Ag", "4a", 0, 0, 0], ["Sr", "8d", 0.3349, 0, 0], ["F", "8e", 0.25, 0.2439, 0.25], ["F", "16g", 0.0849, 0.1859, 0.8136]], "relaxed_in": "r²SCAN", "starting_structure": "a guess, made by putting other elements into another crystal's structure, and relaxing or resizing it with learned potentials"}, "values": {"curie_temperature_K": null, "mean_field_temperature_K": null, "curie_weiss_temperature_K": 1.8, "model_keeps_the_order": false, "magnon_bandwidth_meV": null, "mean_spins_with_what_they_induce_μB": {"Ag": 1.0}, "chief_couplings": [{"pair": "Ag–Ag", "distance_Å": 4.08, "neighbours": 4, "J_meV": 0.14}, {"pair": "Ag–Ag", "distance_Å": 5.76, "neighbours": 4, "J_meV": -0.03}, {"pair": "Ag–Ag", "distance_Å": 8.15, "neighbours": 2, "J_meV": 0.0}, {"pair": "Ag–Ag", "distance_Å": 8.97, "neighbours": 4, "J_meV": 0.0}]}, "ground_state": {"method": "r²SCAN", "program": "dft", "energy_above_hull_meV_per_atom": 3, "magnetic_order": "ferromagnetic", "kind_of_order_is_decided_in_this_method": false}, "notes_on_the_results": {"notes": ["They are fitted to E = −Σ J e·e over pairs of unit vectors, so a positive J favours parallel spins. There are 5 couplings, out to 9.0 Å, which take in those of longer bonds. The fit has no separate term for one bond within that reach. The fit misses the energies by 0.00 meV per spin, where those energies span 0.58 meV per spin. Divalent silver is like divalent copper, for which KCuF₃ came out over four times too warm, and it has hardly been tested here.", "All of one atom's couplings add up to: Ag +0.46 meV.", "Cooled in UppASD, the model ends in another collinear order, 0.01 meV per spin below this order. That gain is 3.0% of the cooled state's energy. In that state the Ag–Ag pairs at 8.97 Å that are parallel in this order have a mean cosine of −1.00.", "In a classical Monte Carlo (UppASD) the cooled state orders at 0.88 K, against 1.8 K in mean field. Since that state isn't the collinear order that was calculated, neither of its temperatures is given as a value.", "The remaining notes are on the crystal's structure and ground state.", "The magnetic order is undecided, since the lowest states are too close to rank with confidence.", "Without a U, the gap in r²SCAN of a compound with moments on an open d shell can be several times too narrow."]}, "run_times": {"this_property": ["r²SCAN single point, 7 runs (spin-polarised): from 16 s (18 atoms, 36 k-points) to 49 s (36 atoms, 16 k-points) on 4 vCPUs (AMD EPYC), summing to 3.7 min.", "r²SCAN single point, 6 runs (36 atoms, spin-polarised): from 11 s (18 k-points) to 24 s (24 k-points) on 16 vCPUs (AMD EPYC), summing to 92 s.", "UppASD, classical Heisenberg Monte Carlo temperature scan with the model's ground state (2 spins and 14 couplings per cell, supercells of some thousands of spins): 22 s on 16 vCPUs (Intel Xeon).", "Together these used 45 vCPU-minutes."]}}